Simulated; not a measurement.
{"film": "MoSi2", "face": "tetragonal MoSi₂(112)", "precursor": "MoH2Cp2", "co_reactants": ["SiH2I2"], "abbreviations": {"CpH": "cyclopentadiene, C5H6", "Cp": "cyclopentadienyl, C5H5"}, "about": "A calculated cycle of thermal atomic layer deposition (ALD), in growth on one face of the film itself, so it says nothing of nucleation on another material. Its values are calculated, and use a measurement only where they say so. The precursor and the process may never have been tried, and volatility wasn't calculated. * marks an adsorbed species, (g) a gas and (s) a solid. Formulas show which atoms are joined, and no multiple bonds.", "caveat": "In rev-vdW-DF2's tests of this slab with Cl, CO and an adatom, a finer k-mesh than the energies' moved an energy of adsorption by up to 0.02 eV (1.8%), a wider cell (where the site was the same) by 0.03 eV (2.3%), and more held layers by 0.09 eV (7.4%), where the percentages are of those energies' mean size. Its outer atoms shift off their symmetric places, in patterns that lie within 0.02 eV a cell of one another. The film is taken to be this form of the crystal, though it may grow in another, or be amorphous.", "series": ["Thermal ALD on tetragonal MoSi₂(112) with SiH2I2, in which the metal's precursor changes", "Thermal ALD on tetragonal MoSi₂(112) from MoH2Cp2, in which the co-reactant changes", "Thermal ALD from MoH2Cp2 and SiH2I2, in which the film or its face changes"], "conditions": "MoH2Cp2 at 10 Pa for 2 s, then SiH2I2 at 100 Pa for 10 s, each followed by 5 s in vacuum.", "method": {"slab": "The slab was cut from the crystal at rev-vdW-DF2's lattice (a = 3.215, c = 7.867 Å), and is 8.3 Å thick, with its lowest 57% of atoms held and Si outermost. In rev-vdW-DF2 it had the lowest surface energy of 19 endings of 9 low-index faces that aren't polar, each in its smallest cell, at chemical potentials midway between those of the film's equilibria with its two neighbouring solids.", "dft": "Plane-wave PAW DFT in our DFT code. Each adsorbed fragment and each step was calculated alone on a slab about 11 to 14 Å wide. Learned potentials proposed poses and paths, and rev-vdW-DF2 gave the structures and the adsorbates' harmonic vibrations. r²SCAN+rVV10, optB88-vdW and RPBE are single points on those. optB88-vdW is close kin to rev-vdW-DF2, so their agreement shows little. RPBE has no dispersion, and can leave a molecule unbound on those structures, which acts as a false barrier to its landing, so its kinetics means little for bulky precursors.", "network": "The steps were listed by rule: the loss of each ligand, the scissions of small fragments, chosen transfers of H and of ligands, and the ways to volatile products. A step outside that list may be faster. A metal complex or silane that any of our cycles doses is taken only in the pose in which it lands, even where a step makes it on the face. Some have a form that is lower by 0.2 to about 2 eV, so such a step can be far too slow. A larger ligand breaks down only by the one or two routes that a rough search with the learned potential PET-MAD found easiest, and takes H in one order. That choice matters: for one Ru precursor, adding other cycles' carbon fragments cut the growth 7 to 600 times, and the precursor's own deposition thousands of times.", "rates": "Harmonic transition-state theory, on the adsorbates' own modes less a saddle's lowest, with those under 50 cm⁻¹ raised to that, and ideal gases with their full entropy. There's no tunnelling, and equivalent paths count once. Diffusion and a molecule's landing in its adsorbed state are assumed to have no barrier. An atom joins or leaves a solid, with no barrier, as a bare adatom. On a flat face a lone one usually lies well above the solid, so the last ligand may leave more easily at a real step or island. A metal atom can also do so with one of the face's O, as at a kink, and in a further run with one halogen. Either can give etching, which may or may not be real. Where DFT's layers of a compound film's own elements, or of Al or Zn, gather into islands, atoms also pass straight between those and the solids, which can speed etching as well as growth, though a step's values are a lone adatom's. Other atoms first have to leave theirs.", "simulation": "Our own mean-field rate equations, with 15 sites a nm² and nothing fitted to measurements, ran from the clean face for up to 100 cycles. Residues can go on building up for thousands, so even a growth that isn't marked as still changing may later fall, or stop. By-products never return, one with a metal, Si or B but no C or H leaves no faster than its vapour pressure in that functional allows (where it isn't also a reactant, and the calculated solids and 100 Pa of O2 can make it up; RPBE's is often many powers of ten above the others', and can give false etching), and the face keeps its structure. In a cycle, residues stay on top and block the face, and a solid that their chemical potentials favour is only noted. The precursor was also run by itself, on the steps that all its cycles on this face share, and once more with its metal's carbides, nitrides, oxides and phosphides free to grow and one atomic layer of the film within reach. Any carbon of its own can also become graphite, with no barrier, in a third such run, and in no other. In those three its own O, and its N except on a nitride, are crowded as its other fragments are. No other solid has a surface of its own, so the model can miss the growth of an oxide that ends a real window. The cycles ended sooner only where they repeated exactly, or were very slow to integrate. Any others are marked as still changing if their deposit varied by over 5% plus 0.005 atoms a nm² in the last 30, unless they swing. A swing's mean can depend on the time steps. The metal and each calculated compound of the film's two elements can grow, with no barrier to nucleation or to mixing, though a bare metal atom reaches a compound only through its pure solid, and one atomic layer of the earlier film can react in each cycle, or in the whole of a reactant's run by itself. Many windows rest on that depth. Si or B that nothing takes up stays adsorbed, so its dose limits itself by assumption. Bare foreign adatoms that are under 1e-20 a site name no solid, unless the face also holds islands of them, or bare carbon chains.", "crowding": "A fragment's binding weakens as in DFT's layers of it, or of one with the same two or more atoms other than H, and steeply beyond the densest, which a small cell can make too sharp for a large ligand. Any other, and NH3, is raised by the layer's spreading pressure times its van der Waals footprint, and if it's volatile by at most its binding. Any attraction in DFT's layers is left out, unless single atoms gather into islands. A gas with a calculated vapour pressure counts as volatile above 1e-4 Pa, a sharp switch that can itself start or stop the growth. Only this cycle's own layers lend their curves, so another cycle on this face may crowd the same fragment differently. A molecule that may lie on top of the layer takes almost no room, so one that evaporates slowly can pile up past a layer. A metal complex's saddle is raised as its reactants are, and any other by the mean of its two sides. There are no hydrogen bonds between unlike species, so NH3 and H2O are hindered too much. In 5678 of our rev-vdW-DF2 calculations of a fragment or a saddle in a layer of another, made after this rule was chosen, the mean rise was 0.52 eV, and 0.80 eV by this rule, whose mean error was 0.50 eV (77% of the rises' mean size). 40% of those layers were of O, CO, Cl or F, and 75% on pure metals. A full layer can jam, since a step's products need their whole size in it, which can give a false lack of growth. Growth can be very sensitive to those sizes: making one residue 7% smaller cut one cycle's a hundredfold, and giving fragments that differ only in H their own sizes, in place of one, moved some onsets by over 200 K, in several functionals alike. The model also assumes that H crowds only H, that bare metal atoms crowd only each other, that a co-reactant's own O, N, halogen, Si, B, Al or Zn species crowd only each other (but for O beside a halide or oxide precursor), and that all the rest crowd each other. In DFT's layers those groups do crowd each other. The assumption stands in for a real layer's defects and for reactions on top of it, so the groups' amounts can add up to more than a real face holds. One further run has a single group. Where a layer was calculated in two cells, and its lone fragment binds more strongly in the wider one than in the narrower, that gain is left out, as is any smaller repulsion."}, "checks_against_measurements": ["This model missed our pass mark against published processes (70% of each outcome right, and temperatures within 50 K, better than guessing their median and 75% in order). So did an earlier version, whose cases guided its changes. It ran at its own doses, on flat faces, and is fitted to no case, but wasn't built blind to any. Growth counted, self-limited or not, at any temperature that the paper tried, unless one foreign solid stayed favoured. The figures are rev-vdW-DF2's. Its new cases are too few for a pass. Of 6 processes that grew the metal, it grew it in 3, but all of those are just old cases with one more dose. In 6 that grew an oxide or a nitride, it grew no metal, but nothing else either. For 7 precursors, its temperatures of decomposition were a mean 219 K from the published ones (42% of the absolute temperature; +162 K with its sign), or 120 K (23%; +40 K) if their carbon can become graphite, against 85 K for guessing their median. Many of the published ones are only upper bounds, and one is disputed. On the old cases, which are no test of the changes, it grew the metal in 19 of the 24 that did (RPBE in 4, and rev-vdW-DF2 in 2 if every adsorbate crowds every other), and wrongly in 3 of the 11 that didn't. It was off by 78 K (16%; +58 K) in 18 lowest reported temperatures of growth, against 47 K for guessing, and by 267 K (50%; +255 K) in 8 of decomposition, or 126 K (24%; +37 K) with graphite, against 86 K. Temperatures outside 50 to 650 °C count as those ends, and without graphite 9 of the 15 precursors didn't decompose below 650 °C. Most of the processes that grew the metal burn the ligands of Ru, Rh or Ir, and none confirms the model's growth from a chloride, or of a silicide or an aluminide.", "Against the tabulated enthalpies of 26 whole reactions of 12 precursors (halides, carbonyls and RuO₄), for each molecule of precursor, the mean absolute error was 1.57 eV (47% of the mean size) in rev-vdW-DF2, 1.59 (47%) in r²SCAN+rVV10, 1.94 (57%) in optB88-vdW and 1.76 (52%) in RPBE. Every one was too far uphill in every method, so the methods' spread doesn't show this error. VASP repeated three of them in all but RPBE, and was a further 0.05 to 0.36 eV uphill (2% to 13% of the error). In rev-vdW-DF2, 93 differences between them of over 0.3 eV (5.1 on average) were 15% off, and 95% had the right sign. So rev-vdW-DF2 missed our pass mark (0.5 eV and 15%). For 3 that burn two precursors' ligands, the mean absolute error was 5.53 eV (8.9% of the mean size) in rev-vdW-DF2, 4.46 (7.1%) in r²SCAN+rVV10, 5.67 (9.1%) in optB88-vdW and 4.88 (7.8%) in RPBE. So rev-vdW-DF2 missed our pass mark (the same).", "Against 15 barriers of small molecules on Ru, Rh, Ir and NiAl, derived from measurements (three are those of functionals that match molecular beams, one of them RPBE), the mean absolute error was 0.41 eV (46% of the mean size) in rev-vdW-DF2, 0.50 (55%) in r²SCAN+rVV10, 0.35 (39%) in optB88-vdW and 0.16 (18%) in RPBE. On average rev-vdW-DF2 put the 7 from the gas 0.56 eV (77%) too low, the 5 splittings on the surface 0.29 eV (31%) too low and the 3 recombinations 0.28 eV (22%) too high. In rev-vdW-DF2, 29 differences between them of over 0.2 eV (0.87 on average) were 58% off, and 86% had the right sign. So rev-vdW-DF2 missed our pass mark (0.2 eV and 25%, with differences under 50% off and 85% right in sign). RPBE met it. Trends between faces are barely tested. No measured case had a halogen, a precursor or a large ligand, or was on Mo or a silicide.", "Against 9 binding energies of H, O and small molecules on Ru, Rh and Ir, derived from measurements, the mean absolute error was 0.33 eV (29% of the mean size) in rev-vdW-DF2, 0.49 (43%) in r²SCAN+rVV10, 0.33 (29%) in optB88-vdW and 0.29 (25%) in RPBE. In rev-vdW-DF2, all of them were too strong. RPBE's error is mostly that of NH₃ and two alkanes, which it binds too weakly or not at all. In rev-vdW-DF2, 7 differences between them of over 0.2 eV (0.61 on average) were 25% off, and 100% had the right sign. So rev-vdW-DF2 missed our pass mark (0.2 eV and 25%, with differences under 50% off and 85% right in sign). Trends between faces are barely tested. No measured case had a halogen, a precursor or a large ligand, or was on Mo or a compound."], "this_network": {"fragments": 77, "steps": {"with a saddle": 102, "with no saddle on their lowest proposed path": 4, "with an estimated top": 4}, "layers": 13}, "how_steps_are_given": "Each functional's list is the reaction energy and the barrier (electronic, in eV), and log10 of the rate constant per second at 200, 300 and 400 °C. All are for the bare face, and count from reactants that lie apart, so crowding changes them. A rate is the constant times each reactant's coverage, and a landing's is for one site at its dose's pressure. The bonds and the prefactor are rev-vdW-DF2's, and the prefactor goes with the electronic barrier at 300 °C. The lists of fastest steps rank only scissions, chosen transfers and desorption, and not additions or most other reverse steps, which may be faster.", "cycle": {"simulation": "rev-vdW-DF2's at 650 °C", "outcome": "self-limited growth, with solid SiC favoured", "its last cycle's balance for each Mo atom, to two figures, without traces but with side reactions, which an endless supply of gas can make huge": "MoH2Cp2(g) + 13 SiH2I2(g) → MoSi2(s) + 0.75 CpH(g) + 11 SiI2(g) + 3.1 C2H2(g) + 13 H2(g) + 1.5 HI(g) + 2.5 I(g)", "route": "One closed route along that cycle's net flows, for one unit of MoSi2. Others run beside it, so its net reaction needn't be the balance.", "net": {"reaction": "MoH2Cp2(g) + 2 SiH2I2(g) → MoSi2(s) + CpH(g) + 5/2 C2H2(g) + 5/2 H2(g) + 4 I(g)", "electronic energy, and free energy at 200, 300 and 400 °C with each gas at 1 bar, in eV": {"rev-vdW-DF2": [10.83, 6.42, 5.54, 4.67], "r²SCAN+rVV10": [11.2, 6.78, 5.91, 5.04], "optB88-vdW": [10.94, 6.52, 5.65, 4.77], "RPBE": [9.91, 5.5, 4.63, 3.75]}, "agreement": "The functionals agree on the sign at 300 °C, where they differ by up to 1.28 eV, or 24% of its mean size.", "by_other_methods": {"about": "Enthalpy at 298 K, partly from measurement. The gases and the solid's free atoms are in each method, in Gaussians, with rev-vdW-DF2's vibrations. The atoms condense by their elements' measured enthalpies of sublimation (CRC Handbook, 2000), and a compound forms from its elements in rev-vdW-DF2. It has no spin–orbit coupling, whose lowering of a heavy atom would put deposition further downhill. No rate or simulation uses it. Against the tabulated enthalpies of 12 reductions of gaseous halides and oxides by H₂, the mean absolute error was 0.46 eV (20% of the mean size) in ωB97M-V, 0.55 (23%) in ωB97M(2) and 0.35 (15%) in CCSD(T). So ωB97M-V missed our pass mark (0.5 eV and 15%). On the 26 reactions by which the slabs' methods were checked, the mean absolute error was 0.72 eV (21% of the mean size) in ωB97M-V, 0.85 (25%) in ωB97M(2) and 0.32 (9.4%) in CCSD(T). On the 3 that burn ligands, the mean absolute error was 1.68 eV (2.7% of the mean size) in ωB97M-V, 1.68 (2.7%) in ωB97M(2) and 0.32 (2.1%) in CCSD(T) (on the 1 that gave a value). No scored case had Rh or Ir.", "enthalpy_at_25_°C_eV": {"CCSD(T)": 9.55, "ωB97M-V": 9.38, "ωB97M(2)": 10.25}}}, "doses": [{"dose": "MoH2Cp2", "sum": "MoH2Cp2(g) + 2 Si* → MoSi2(s) + CpH(g) + 5/2 C2H2(g) + 1/2 H2(g)", "steps": [{"step": "MoH2Cp2(g) → MoH2Cp2*", "rev-vdW-DF2": [-1.34, 0.0, 3.7, 3.7, 3.7], "r²SCAN+rVV10": [-1.46, 0.0, 3.7, 3.7, 3.7], "optB88-vdW": [-1.41, 0.0, 3.7, 3.7, 3.7], "RPBE": [-0.1, 0.0, -0.4, -0.4, -0.3]}, {"step": "MoH2Cp2* → MoHCp2* + H*", "rev-vdW-DF2": [-0.91, 0.37, 9.5, 10.1, 10.6], "r²SCAN+rVV10": [-1.05, 0.4, 9.2, 9.9, 10.3], "optB88-vdW": [-0.89, 0.42, 9.0, 9.7, 10.2], "RPBE": [-0.46, 0.55, 7.6, 8.5, 9.2], "bonds_at_the_saddle": "Mo–H 2.12 Å", "log10_prefactor": 13.4}, {"step": "MoHCp2* → MoCp2* + H*", "rev-vdW-DF2": [-0.37, 0.35, 10.4, 11.0, 11.5], "r²SCAN+rVV10": [-0.46, 0.35, 10.4, 11.0, 11.4], "optB88-vdW": [-0.42, 0.36, 10.3, 11.0, 11.4], "RPBE": [-0.48, 0.31, 10.8, 11.4, 11.8], "bonds_at_the_saddle": "Mo–H 2.54 Å", "log10_prefactor": 14.1}, {"step": "MoCp2* → Mo(Cp)* + (Cp)*", "rev-vdW-DF2": [-1.89, 0.35, 9.7, 10.3, 10.8], "r²SCAN+rVV10": [-1.99, 0.41, 9.1, 9.8, 10.3], "optB88-vdW": [-1.82, 0.35, 9.7, 10.4, 10.8], "RPBE": [-2.09, 0.25, 10.8, 11.2, 11.5], "bonds_at_the_saddle": "Mo–C 2.69 Å", "log10_prefactor": 13.4}, {"step": "Mo(Cp)* → Mo(cyclo[CCHCHCHCH])* + H*", "rev-vdW-DF2": [0.13, 2.1, -8.1, -4.4, -1.9], "r²SCAN+rVV10": [0.09, 2.23, -9.4, -5.6, -2.8], "optB88-vdW": [0.12, 2.16, -8.7, -5.0, -2.3], "RPBE": [0.18, 2.22, -9.4, -5.5, -2.8], "bonds_at_the_saddle": "C–H 1.75 Å", "log10_prefactor": 14.0}, {"step": "Mo(cyclo[CCHCHCHCH])* → Mo* + cyclo[CCHCHCHCH]*", "rev-vdW-DF2": [2.08, 3.1, -18.3, -12.6, -8.6], "r²SCAN+rVV10": [2.21, 3.34, -20.9, -14.7, -10.4], "optB88-vdW": [2.04, 2.93, -16.5, -11.1, -7.3], "RPBE": [2.17, 2.85, -15.6, -10.4, -6.7], "bonds_at_the_saddle": "Mo–C 3.40 Å", "log10_prefactor": 14.7}, {"step": "cyclo[CCHCHCHCH]* → CHCHCHCHC*", "rev-vdW-DF2": [-0.31, 0.82, 4.7, 6.1, 7.2], "r²SCAN+rVV10": [-0.44, 0.77, 5.2, 6.6, 7.5], "optB88-vdW": [-0.37, 0.81, 4.8, 6.2, 7.2], "RPBE": [-0.12, 0.84, 4.5, 5.9, 7.0], "bonds_at_the_saddle": "C–C 2.12 Å", "log10_prefactor": 13.4}, {"step": "CHCHCHCHC* → CHCHCHCH* + C*", "rev-vdW-DF2": [1.33, 2.41, -11.2, -6.8, -3.6], "r²SCAN+rVV10": [1.43, 2.61, -13.4, -8.5, -5.1], "optB88-vdW": [1.28, 2.3, -10.0, -5.8, -2.8], "RPBE": [1.16, 2.25, -9.6, -5.4, -2.4], "bonds_at_the_saddle": "C–C 2.89 Å", "log10_prefactor": 14.4}, {"step": "CHCHCHCH* → CHCHCHC* + H*", "rev-vdW-DF2": [-0.33, 0.84, 5.6, 7.0, 7.9], "r²SCAN+rVV10": [-0.37, 0.98, 4.1, 5.8, 6.9], "optB88-vdW": [-0.36, 0.86, 5.4, 6.8, 7.8], "RPBE": [-0.28, 0.81, 6.0, 7.3, 8.2], "bonds_at_the_saddle": "C–H 1.52 Å", "log10_prefactor": 14.4}, {"step": "(Cp)* + H* → CpH*", "rev-vdW-DF2": [-0.27, 0.92, 4.2, 5.9, 7.1], "r²SCAN+rVV10": [-0.23, 1.03, 3.1, 5.0, 6.3], "optB88-vdW": [-0.24, 0.97, 3.8, 5.5, 6.7], "RPBE": [-0.26, 0.83, 5.2, 6.7, 7.8], "bonds_at_the_saddle": "C–H 1.63 Å", "log10_prefactor": 14.0}, {"step": "CpH* → CpH(g)", "rev-vdW-DF2": [1.83, 1.83, -0.4, 2.9, 5.1], "r²SCAN+rVV10": [1.97, 1.97, -1.8, 1.7, 4.1], "optB88-vdW": [1.85, 1.85, -0.6, 2.7, 5.0], "RPBE": [0.84, 0.84, 10.2, 11.6, 12.5], "log10_prefactor": 19.0}, {"step": "CHCHCHC* → CHCHCH* + C*", "rev-vdW-DF2": [1.12, 1.88, -6.5, -3.1, -0.7], "r²SCAN+rVV10": [1.16, 1.95, -7.2, -3.6, -1.1], "optB88-vdW": [1.08, 1.92, -6.8, -3.4, -0.9], "RPBE": [1.09, 1.98, -7.5, -3.9, -1.4], "bonds_at_the_saddle": "C–C 2.07 Å", "log10_prefactor": 13.5}, {"step": "CHCHCH* → C2H2* + CH*", "rev-vdW-DF2": [-0.21, 1.11, 1.6, 3.6, 5.0], "r²SCAN+rVV10": [-0.33, 1.17, 1.0, 3.1, 4.5], "optB88-vdW": [-0.18, 1.17, 1.0, 3.1, 4.6], "RPBE": [0.01, 1.26, 0.1, 2.3, 3.9], "bonds_at_the_saddle": "C–C 1.83 Å", "log10_prefactor": 13.4}, {"step": "CH* + C* → CHC*", "rev-vdW-DF2": [-0.61, 1.48, -2.4, 0.4, 2.3], "r²SCAN+rVV10": [-0.64, 1.64, -4.1, -1.1, 1.1], "optB88-vdW": [-0.55, 1.5, -2.6, 0.1, 2.1], "RPBE": [-0.65, 1.5, -2.6, 0.1, 2.1], "bonds_at_the_saddle": "C–C 1.85 Å", "log10_prefactor": 13.3}, {"step": "2 C* → C2*", "times": "1/2", "rev-vdW-DF2": [-0.5, 1.51, -2.4, 0.4, 2.3], "r²SCAN+rVV10": [-0.55, 1.57, -3.0, -0.2, 1.9], "optB88-vdW": [-0.42, 1.55, -2.9, 0.0, 2.0], "RPBE": [-0.57, 1.51, -2.4, 0.3, 2.3], "bonds_at_the_saddle": "C–C 1.92 Å", "log10_prefactor": 13.6}, {"step": "C2* + H* → CHC*", "times": "1/2", "rev-vdW-DF2": [-1.06, 1.01, 2.7, 4.5, 5.7], "r²SCAN+rVV10": [-1.11, 1.16, 1.0, 3.1, 4.6], "optB88-vdW": [-1.02, 1.01, 2.6, 4.5, 5.7], "RPBE": [-1.02, 1.08, 1.9, 3.8, 5.2], "bonds_at_the_saddle": "C–H 1.87 Å", "log10_prefactor": 13.3}, {"step": "CHC* + H* → C2H2*", "times": "3/2", "rev-vdW-DF2": [0.24, 1.21, 0.7, 2.9, 4.5], "r²SCAN+rVV10": [0.24, 1.29, -0.1, 2.3, 3.9], "optB88-vdW": [0.28, 1.27, 0.1, 2.4, 4.1], "RPBE": [0.26, 1.24, 0.5, 2.7, 4.3], "bonds_at_the_saddle": "C–H 1.77 Å", "log10_prefactor": 13.6}, {"step": "C2H2* → C2H2(g)", "times": "5/2", "rev-vdW-DF2": [2.32, 2.32, -6.7, -2.5, 0.4], "r²SCAN+rVV10": [2.58, 2.58, -9.5, -4.8, -1.5], "optB88-vdW": [2.24, 2.24, -5.8, -1.8, 1.1], "RPBE": [1.64, 1.64, 0.5, 3.5, 5.5], "log10_prefactor": 17.9}, {"step": "2 H* → H2*", "times": "1/2", "rev-vdW-DF2": [0.98, 1.68, -3.9, -0.9, 1.2], "r²SCAN+rVV10": [1.19, 1.86, -5.8, -2.5, -0.1], "optB88-vdW": [1.0, 1.76, -4.7, -1.6, 0.6], "RPBE": [0.97, 1.75, -4.6, -1.5, 0.7], "bonds_at_the_saddle": "H–H 0.95 Å", "log10_prefactor": 13.8}, {"step": "H2* → H2(g)", "times": "1/2", "rev-vdW-DF2": [0.06, 0.06, 11.5, 11.4, 11.4], "r²SCAN+rVV10": [0.06, 0.06, 11.5, 11.5, 11.4], "optB88-vdW": [0.08, 0.08, 11.3, 11.3, 11.2], "RPBE": [-0.02, 0.0, 12.3, 12.1, 12.0], "log10_prefactor": 12.0}, {"step": "Mo* → Mo(s)", "reaction_energy_eV": {"rev-vdW-DF2": -0.7, "r²SCAN+rVV10": -0.64, "optB88-vdW": -0.71, "RPBE": -0.48}}, {"step": "1/2 Mo(s) + Si* → 1/2 MoSi2(s)", "times": "2", "reaction_energy_eV": {"rev-vdW-DF2": -0.72, "r²SCAN+rVV10": -0.85, "optB88-vdW": -0.66, "RPBE": -0.72}}]}, {"dose": "SiH2I2", "sum": "2 SiH2I2(g) → 2 H2(g) + 4 I(g) + 2 Si*", "steps": [{"step": "SiH2I2(g) → SiH2I2*", "times": "2", "rev-vdW-DF2": [-0.64, 0.0, 4.7, 4.6, 4.6], "r²SCAN+rVV10": [-0.65, 0.0, 4.7, 4.6, 4.6], "optB88-vdW": [-0.71, 0.0, 4.7, 4.6, 4.6], "RPBE": [0.17, 0.17, -1.6, -1.0, -0.6]}, {"step": "SiH2I2* → SiHI2* + H*", "times": "2", "rev-vdW-DF2": [-1.22, 0.23, 10.7, 11.0, 11.2], "r²SCAN+rVV10": [-1.36, 0.29, 10.0, 10.4, 10.7], "optB88-vdW": [-1.23, 0.26, 10.3, 10.7, 11.0], "RPBE": [-1.18, 0.32, 9.7, 10.2, 10.5], "bonds_at_the_saddle": "Si–H 1.58 Å", "log10_prefactor": 13.0}, {"step": "SiHI2* → SiHI* + I*", "times": "2", "rev-vdW-DF2": [-0.49, 0.01, 12.3, 12.3, 12.3], "r²SCAN+rVV10": [-0.57, 0.09, 11.4, 11.5, 11.7], "optB88-vdW": [-0.42, 0.15, 10.8, 11.0, 11.2], "RPBE": [-0.45, 0.17, 10.5, 10.8, 11.0], "bonds_at_the_saddle": "Si–I 2.75 Å", "log10_prefactor": 12.3}, {"step": "SiHI* → SiH* + I*", "times": "2", "rev-vdW-DF2": [-0.33, 0.13, 11.6, 11.8, 12.0], "r²SCAN+rVV10": [-0.4, 0.18, 11.0, 11.3, 11.6], "optB88-vdW": [-0.25, 0.2, 10.8, 11.2, 11.4], "RPBE": [-0.38, 0.17, 11.2, 11.5, 11.7], "bonds_at_the_saddle": "Si–I 2.96 Å", "log10_prefactor": 12.9}, {"step": "SiH* → Si* + H*", "times": "2", "rev-vdW-DF2": [-0.4, 0.44, 8.8, 9.6, 10.1], "r²SCAN+rVV10": [-0.34, 0.53, 7.9, 8.8, 9.5], "optB88-vdW": [-0.42, 0.46, 8.6, 9.4, 10.0], "RPBE": [-0.44, 0.44, 8.8, 9.6, 10.1], "bonds_at_the_saddle": "Si–H 1.57 Å", "log10_prefactor": 13.4}, {"step": "2 H* → H2*", "times": "2", "values": "as above"}, {"step": "H2* → H2(g)", "times": "2", "values": "as above"}, {"step": "I* → I(g)", "times": "4", "rev-vdW-DF2": [2.72, 2.72, -14.5, -9.6, -6.1], "r²SCAN+rVV10": [2.79, 2.79, -15.4, -10.2, -6.7], "optB88-vdW": [2.73, 2.73, -14.7, -9.7, -6.2], "RPBE": [2.32, 2.32, -10.3, -6.1, -3.2], "log10_prefactor": 14.3}]}]}, "competing_reactions": {"fastest_steps_of_each_reactant_and_ligand": {"MoH2Cp2*": [{"step": "MoH2Cp2* → MoHCp2* + H*", "values": "as above"}, {"step": "MoH2Cp2* → MoH2Cp2(g)", "rev-vdW-DF2": [1.34, 1.34, 3.9, 6.2, 7.8], "r²SCAN+rVV10": [1.46, 1.46, 2.6, 5.2, 6.9], "optB88-vdW": [1.41, 1.41, 3.2, 5.6, 7.3], "RPBE": [0.1, 0.1, 13.0, 13.1, 13.1], "log10_prefactor": 18.0}, {"step": "MoH2Cp2* + H* → MoHCp2* + H2*", "rev-vdW-DF2": [0.07, 0.94, 3.1, 4.8, 5.9], "r²SCAN+rVV10": [0.14, 1.11, 1.4, 3.3, 4.7], "optB88-vdW": [0.11, 0.96, 2.9, 4.6, 5.8], "RPBE": [0.51, 1.01, 2.4, 4.2, 5.4], "bonds_at_the_saddle": "Mo–H 2.13 Å, H–H 0.92 Å", "log10_prefactor": 13.1}], "SiH2I2*": [{"step": "SiH2I2* → SiH2I2(g)", "rev-vdW-DF2": [0.64, 0.64, 10.6, 11.6, 12.3], "r²SCAN+rVV10": [0.65, 0.65, 10.5, 11.5, 12.2], "optB88-vdW": [0.71, 0.71, 9.9, 11.0, 11.7], "RPBE": [-0.17, 0.0, 13.0, 13.1, 13.1], "log10_prefactor": 17.2}, {"step": "SiH2I2* → SiHI2* + H*", "values": "as above"}, {"step": "SiH2I2* → SiH2I* + I*", "rev-vdW-DF2": [-1.33, 0.18, 10.6, 10.9, 11.1], "r²SCAN+rVV10": [-1.47, 0.22, 10.2, 10.5, 10.8], "optB88-vdW": [-1.35, 0.23, 10.1, 10.5, 10.7], "RPBE": [-1.36, 0.19, 10.5, 10.8, 11.0], "bonds_at_the_saddle": "Si–I 2.63 Å", "log10_prefactor": 12.5}], "(Cp)*": [{"step": "(Cp)* → cyclo[CCHCHCHCH]* + H*", "rev-vdW-DF2": [-0.09, 1.48, -0.1, 2.4, 4.2], "r²SCAN+rVV10": [-0.15, 1.57, -1.1, 1.6, 3.5], "optB88-vdW": [-0.03, 1.52, -0.5, 2.1, 3.9], "RPBE": [0.04, 1.42, 0.5, 2.9, 4.6], "bonds_at_the_saddle": "C–H 1.54 Å", "log10_prefactor": 15.5}]}, "the_precursor_alone": {"about": "One dose and purge of the precursor on the clean face at 400 °C, in rev-vdW-DF2's simulation.", "gases_given_off_less_taken_up_per_nm2": {"MoH2Cp2(g)": -3.2, "CpH(g)": 3.2, "H2(g)": 1.7}, "left_on_each_nm2": {"Mo(Cp)*": 2.9, "Mo(cyclo[CCHCHCHCH])*": 0.28, "H*": 0.14}, "one_of_its_routes": "MoH2Cp2(g) → Mo(Cp)* + CpH(g) + 1/2 H2(g)", "steps": [{"step": "MoH2Cp2(g) → MoH2Cp2*", "values": "as above"}, {"step": "MoH2Cp2* → MoHCp2* + H*", "values": "as above"}, {"step": "MoHCp2* → MoCp2* + H*", "values": "as above"}, {"step": "MoCp2* → Mo(Cp)* + (Cp)*", "values": "as above"}, {"step": "(Cp)* + H* → CpH*", "values": "as above"}, {"step": "CpH* → CpH(g)", "values": "as above"}, {"step": "2 H* → H2*", "times": "1/2", "values": "as above"}, {"step": "H2* → H2(g)", "times": "1/2", "values": "as above"}]}, "by_thermodynamics": {"about": "Each reactant's most favourable overall reaction by itself or with the film, whatever its rate, among the calculated solids and this network's gases, by rev-vdW-DF2's free energy at 300 °C.", "MoH2Cp2": {"reaction": "2 MoSi2(s) + MoH2Cp2(g) → 3 MoC(s) + 4 SiC(s) + 3 CH4(g)", "electronic energy, and free energy at 200, 300 and 400 °C with each gas at 1 bar, in eV": {"rev-vdW-DF2": [-5.44, -6.57, -6.76, -6.95], "r²SCAN+rVV10": [-5.77, -6.89, -7.08, -7.28], "optB88-vdW": [-6.06, -7.18, -7.37, -7.57], "RPBE": [-3.39, -4.51, -4.71, -4.9]}, "agreement": "The functionals agree on the sign at 300 °C, where they differ by up to 2.66 eV, or 41% of its mean size."}, "SiH2I2": {"reaction": "SiH2I2(g) → 1/2 Si(s) + 1/2 SiI4(g) + H2(g)", "electronic energy, and free energy at 200, 300 and 400 °C with each gas at 1 bar, in eV": {"rev-vdW-DF2": [-0.11, -0.29, -0.32, -0.35], "r²SCAN+rVV10": [-0.06, -0.24, -0.27, -0.3], "optB88-vdW": [-0.1, -0.27, -0.3, -0.34], "RPBE": [0.06, -0.11, -0.14, -0.17]}, "agreement": "The functionals agree on the sign at 300 °C, where they differ by up to 0.18 eV, or 70% of its mean size."}}, "decomposition_in_the_gas": {"method": "Single points in Gaussian bases in our DFT code, on PBE0-D3(BJ) structures, for the single steps that a search with the learned potential OrbMol-v2 found likeliest. Saddles have transition-state theory's rates, and bonds that break without one a ceiling, from rejoining at every collision. The rates are for 10 Pa of the vapour in 100 Pa of N2, and are forward ones alone, so less is lost where the products rejoin. Surfaces, chains and routes of several steps aren't counted, and can be far faster. Against 5 measured rates of silanes' and aluminium alkyls' eliminations at high pressure, the rates were off by a mean factor of 18.1 in ωB97M-V, 19.8 in PBE0-D3(BJ) and 86.0 in r²SCAN-D4. As free-energy barriers, in ωB97M-V, 8 differences between them of over 0.2 eV (0.68 on average) were 29% off, and 100% had the right sign. So ωB97M-V missed our pass mark (tenfold, with differences under 50% off and 85% right in sign). No transition metal's rate was checked, nor the slowing at low pressure. These rates aren't in the simulation.", "MoH2Cp2": {"fastest_at_400_°C": "MoH2Cp2 → MoCp2 + H2", "doubts": ["Some of these results are doubtful; see the notes after them."], "log10 of a ceiling on the calculated channels' forward rate per second at 200, 300 and 400 °C": {"ωB97M-V": [-1.3, 1.6, 3.7], "PBE0-D3(BJ)": [-1.9, 1.2, 3.3], "r²SCAN-D4": [-2.4, 0.8, 3.0], "ωB97M(2)": [-4.0, -0.6, 1.8]}, "notes_on_the_results": {"doubts": ["The fastest channel, MoH2Cp2 → MoCp2 + H2, needs a change of spin, so its real rate may be lower by many powers of ten.", "CCSD(T)'s barrier of MoH2Cp2 → MoCp2 + H2 isn't given, as its restricted orbitals can't hold opposed spins."]}}, "SiH2I2": {"fastest_at_400_°C": "SiH2I2 → SiHI + HI", "log10 of the calculated channels' forward rate per second at 200, 300 and 400 °C": {"ωB97M-V": [-13.2, -8.7, -5.7], "PBE0-D3(BJ)": [-14.2, -9.5, -6.2], "r²SCAN-D4": [-14.1, -9.3, -6.1], "ωB97M(2)": [-13.8, -9.3, -6.1], "CCSD(T)": [-13.5, -9.0, -5.8]}}}}, "simulated_growth": {"about": "Simulated every 25 °C. Growth is the metal's atoms a nm² in the last cycle, and counts from 0.15. It's unlimited, as in chemical vapour deposition, if it's over 30 or if a dose of the precursor by itself still deposits over a quarter as much after 200 to 1,900 s of it, on the shared steps, which lack any traps or routes that this cycle's add. That deposit may then still be changing, by tenfold or more. What one reactant deposits otherwise is named at about that share, and etching is a net loss of the metal. Such rates assume an endless supply of gas. Self-limited growth needn't be saturated, since the cycle may clear the residues that stop a reactant by itself. A window is where growth is self-limited, the metal's share of the deposit is within 9 at.% of the film's, the precursor doesn't go on depositing with its residues, and no foreign solid is named. One is named only if it's favoured at the end of every dose (in unlimited growth, of the precursor's), among the elements and the incomplete set of compounds, nearly all binary, that were calculated. The face also has to hold over one atom a nm² of each of its foreign elements, even if only in whole ligands, so a solid may be favoured within a window too. Of several, the one that gains most for each of its atoms is named, though another may be more stable. All four functionals put every checked deposition from a halide, a carbonyl or RuO4 too far uphill, by about half of its enthalpy's mean size, so a lack of growth, or etching, may be false even where they agree.", "doubt": "Any metal from the precursor by itself grows at this compound face's rates, though it would soon cover the face, so such growth may be false. The precursor's carbon has no sink in the model's main runs, so any that stays shuts the face, and limits the growth by assumption. A lack of deposition by the precursor alone, or a window's upper end, is therefore no sign that it's stable. In the other limit, if its carbon can also become graphite with no barrier, which may be too easy, the precursor alone still stops up to 650 °C in rev-vdW-DF2. Other residues, or fragments that don't reach bare C, can still shut the face, so that is no sign of stability either. Near or below the simulated amounts of Si*, DFT's layers rebuild the face or react, so their saturation is unsure, and a real face may go on reacting.", "rev-vdW-DF2": {"outcomes": {"50 to 200 °C": "no growth of MoSi2", "225 to 625 °C": "no growth of MoSi2, with solid SiC favoured", "650 °C": "self-limited growth, with solid SiC favoured"}, "°C": [100, 150, 200, 250, 300, 350, 400], "Mo in a cycle": [0, 0, 0, 0, 0, 0, 0], "Si in a cycle": [0, 0, 0, 0, 0, 0, 0], "Mo from the precursor alone, with no sink for its carbon": [0, 0, 0, 0, 0, 0, 0], "Mo from the precursor alone, if its residues can form solids, and its carbon graphite, with no barrier": [0, 0, 0, 0, 0, 0, 0], "C left in broken ligands by its first dose": [8.3, 2.8, 0.47, 0.051, 0.022, 0.15, 1.5], "at_400_°C_where_the_cycles_give_no_growth": {"left_on_each_nm2": {"Si*": 16, "Mo(cyclo[CCHCHCHCH])*": 3.1, "Mo(Cp)*": 0.12, "H*": 0.056}, "most_limiting_step": "Mo(cyclo[CCHCHCHCH])* → Mo* + cyclo[CCHCHCHCH]*, in the dose and purge of SiH2I2. Its barrier on the bare face is 3.10 eV. Made ten times faster both ways, it raises the growth a few cycles later from 2e-07 to 1.9e-06, the most of 1 tried that pile up no residue. Over the last 20 of 200 more cycles the mean growth is 1.9e-06 with that haste, and 1.9e-07 without. It makes a bare adatom, which real growth may not need."}}, "r²SCAN+rVV10": {"outcomes": {"50 to 250 °C": "no growth of MoSi2", "275 to 650 °C": "no growth of MoSi2, with solid SiC favoured"}, "°C": [100, 150, 200, 250, 300, 350, 400], "Mo in a cycle": [0, 0, 0, 0, 0, 0, 0], "Si in a cycle": [0, 0, 0, 0, 0, 0, 0], "Mo from the precursor alone, with no sink for its carbon": [0, 0, 0, 0, 0, 0, 0], "Mo from the precursor alone, if its residues can form solids, and its carbon graphite, with no barrier": [0, 0, 0, 0, 0, 0, 0], "C left in broken ligands by its first dose": [11, 4.5, 1.0, 0.14, 0.017, 0.026, 0.23], "at_400_°C_where_the_cycles_give_no_growth": {"left_on_each_nm2": {"Si*": 17, "Mo(cyclo[CCHCHCHCH])*": 3.1, "Mo(Cp)*": 0.18, "H*": 0.056}}}, "optB88-vdW": {"outcomes": {"50 to 200 °C": "no growth of MoSi2", "225 to 575 °C": "no growth of MoSi2, with solid SiC favoured", "600 °C": "self-limited growth, with solid SiC favoured", "625 to 650 °C": "self-limited growth, with solid SiC favoured; the precursor by itself deposits more if its residues can form MoC"}, "°C": [100, 150, 200, 250, 300, 350, 400], "Mo in a cycle": [0, 0, 0, 0, 0, 0, 0], "Si in a cycle": [0, 0, 0, 0, 0, 0, 0], "Mo from the precursor alone, with no sink for its carbon": [0, 0, 0, 0, 0, 0, 0], "Mo from the precursor alone, if its residues can form solids, and its carbon graphite, with no barrier": [0, 0, 0, 0, 0, 0, 0], "C left in broken ligands by its first dose": [8.4, 3.2, 0.57, 0.034, 0.0064, 0.059, 0.6], "at_400_°C_where_the_cycles_give_no_growth": {"left_on_each_nm2": {"Si*": 15, "Mo(cyclo[CCHCHCHCH])*": 3.0, "Mo(Cp)*": 0.26, "H*": 0.17}, "most_limiting_step": "Mo(cyclo[CCHCHCHCH])* → Mo* + cyclo[CCHCHCHCH]*, in the dose and purge of SiH2I2. Its barrier on the bare face is 2.93 eV. Made ten times faster both ways, it raises the growth a few cycles later from 3.5e-06 to 3.3e-05, the most of 3 tried that pile up no residue. Over the last 20 of 200 more cycles the mean growth is 3.3e-05 with that haste, and 3.5e-06 without. It makes a bare adatom, which real growth may not need."}}, "RPBE": {"outcomes": {"50 to 400 °C": "no growth of MoSi2", "425 to 550 °C": "no growth of MoSi2, with solid SiC favoured", "575 to 650 °C": "no growth of MoSi2"}, "°C": [100, 150, 200, 250, 300, 350, 400], "Mo in a cycle": [0, 0, 0, 0, 0, 0, 0], "Si in a cycle": [0, 0, 0, 0, 0, 0, 0], "Mo from the precursor alone, with no sink for its carbon": [0, 0, 0, 0, 0, 0, 0], "Mo from the precursor alone, if its residues can form solids, and its carbon graphite, with no barrier": [0, 0, 0, 0, 0, 0, 0], "C left in broken ligands by its first dose": [0, 0, 0, 0, 0, 0, 0.0072], "at_400_°C_where_the_cycles_give_no_growth": {"left_on_each_nm2": {"Si*": 2.6, "I*": 0.61, "Mo(cyclo[CCHCHCHCH])*": 0.11, "H*": 0.097}, "most_limiting_step": "The face is still slowly filling with C, of which the doses remove less than they bring."}}, "rev-vdW-DF2, if every adsorbate crowds every other": {"50 to 200 °C": "no growth of MoSi2", "225 to 475 °C": "no growth of MoSi2, with solid SiC favoured", "500 to 575 °C": "no growth of MoSi2, with solid C favoured", "600 to 625 °C": "no growth of MoSi2, with solid SiC favoured", "650 °C": "self-limited growth, with solid SiC favoured"}, "rev-vdW-DF2, if a metal atom can join or leave the film with one halogen, as at a kink": {"50 to 200 °C": "no growth of MoSi2", "225 to 625 °C": "no growth of MoSi2, with solid SiC favoured", "650 °C": "self-limited growth, with solid SiC favoured"}}, "one_simulated_cycle": {"about": "Cycle 14 of rev-vdW-DF2's simulation at 650 °C, on each nm². Only the largest amounts are given.", "doses": [{"dose": "MoH2Cp2", "gases_given_off_less_taken_up": {"C2H2(g)": 0.51, "H2(g)": 0.35, "MoH2Cp2(g)": -0.32, "CpH(g)": 0.21}, "left_after_its_purge": {"Si*": 14, "Mo(cyclo[CCHCHCHCH])*": 3.1}, "change_in_solids": {"MoSi2(s)": 0.1}}, {"dose": "SiH2I2", "gases_given_off_less_taken_up": {"SiH2I2(g)": -4.1, "H2(g)": 3.7, "SiI2(g)": 3.5, "I(g)": 0.79, "C2H2(g)": 0.48, "HI(g)": 0.48, "CpH(g)": 0.03}, "left_after_its_purge": {"Si*": 14, "Mo(cyclo[CCHCHCHCH])*": 2.9}, "change_in_solids": {"MoSi2(s)": 0.21}}]}, "simulated_window_up_to_400_°C": {"rev-vdW-DF2": "none", "r²SCAN+rVV10": "none", "optB88-vdW": "none", "RPBE": "none", "agreement": "No functional has one.", "rev-vdW-DF2, if every adsorbate crowds every other": "none", "rev-vdW-DF2, if a metal atom can join or leave the film with one halogen, as at a kink": "none"}}